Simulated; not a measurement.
{"formula": "Ba3Rh2Zn4", "space_group": "C2/m", "property": "electric field gradients and quadrupole couplings", "method": {"name": "r²SCAN", "program": "dft", "known_error": "In our tests on 74 crystals, 83 quadrupole couplings of various elements lay typically 10% from the measured ones, and within 25% four times in five, though small ones can be far off."}, "notes": ["The gradients are for atoms at rest. Vzz is the tensor's principal value of largest size. A coupling is the size of eQVzz/h, for the isotope's tabulated quadrupole moment Q (Stone, IAEA, INDC(NDS)-0833, 2021). A site's number counts its element's sites in the structure's order."], "caution": "Some of these results are doubtful; see the notes after them.", "structure": {"cell": {"a": 12.172, "b": 4.385, "c": 9.018, "beta": 99.08}, "sites": [["Ba", "2a", 0, 0, 0], ["Ba", "4i", 0.3286, 0, 0.345], ["Rh", "4i", 0.3873, 0, 0.7224], ["Zn", "4i", 0.0544, 0, 0.3761], ["Zn", "4i", 0.2808, 0, 0.9343]], "relaxed_in": "r²SCAN", "starting_structure": "a calculated one from the Alexandria database"}, "values": {"sites": {"Ba1": {"Vzz_1e21_V_per_m2": -8.24, "asymmetry": 0.66, "isotope": "137Ba", "quadrupole_coupling_size_MHz": 47.0, "highest_NQR_line_MHz": 25.2}, "Ba2": {"Vzz_1e21_V_per_m2": -7.57, "asymmetry": 0.32, "isotope": "137Ba", "quadrupole_coupling_size_MHz": 43.2, "highest_NQR_line_MHz": 21.9}, "Rh": {"Vzz_1e21_V_per_m2": 4.68, "asymmetry": 0.04}, "Zn1": {"Vzz_1e21_V_per_m2": 7.03, "asymmetry": 0.76, "Vzz_axis": "at 89° to its shortest bond (to Rh)", "isotope": "67Zn", "quadrupole_coupling_size_MHz": 20.7, "highest_NQR_line_MHz": 5.71}, "Zn2": {"Vzz_1e21_V_per_m2": -6.15, "asymmetry": 0.98, "isotope": "67Zn", "quadrupole_coupling_size_MHz": 18.2, "highest_NQR_line_MHz": 4.82}}}, "ground_state": {"method": "r²SCAN", "program": "dft", "energy_above_hull_meV_per_atom": 77, "magnetic_order": "none"}, "notes_on_the_results": {"notes": ["At Ba1, Ba2 and Rh, a coarser mesh of k-points may change the gradient by up to a quarter, or by 0.04 × 10²¹ V/m² where it is small.", "Where the asymmetry is near 1, Vzz's sign and axis say little."]}, "run_times": {"this_property": ["r²SCAN single point with electric field gradients, 2 runs (9 atoms): 22 s (810 k-points) and 51 s (1,920 k-points) on 16 vCPUs."]}}